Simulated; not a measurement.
{"formula": "NaPd3O4", "space_group": "Pm-3n", "property": "Bader charges", "method": {"name": "r²SCAN, with Bader's analysis of the density", "program": "our DFT code", "known_error": "In our tests on over 100 crystals, our DFT code's and VASP's mean charges of an element differed by 0.01 e in the median, and by about 0.3 e at most, in perchlorates, where our DFT code's match a calculation with all the electrons."}, "notes": ["A Bader charge is not an oxidation state: in a salt it's usually smaller, and in an alloy it also counts how the atoms share the space.", "Our own script averages the atoms' charges, and gives any maximum of the density on a bond between two like atoms of a non-metal or metalloid to those atoms.", "Electrons between the atoms, as in an electride, count as an atom's unless the density has a maximum there."], "values": {"mean_charges_e": {"Na": 0.88, "Pd": 0.99, "O": -0.96}, "mean_basin_volumes_Å3": {"Na": 7.2, "Pd": 14.0, "O": 10.5}}, "structure": {"cell": {"a": 5.666}, "sites": [["Na", "2a", 0, 0, 0], ["Pd", "6c", 0.25, 0, 0.5], ["O", "8e", 0.25, 0.25, 0.25]], "relaxed_in": "r²SCAN", "starting_structure": "a calculated one from the Materials Project"}, "ground_state": {"method": "r²SCAN", "program": "our DFT code", "energy_above_hull_meV_per_atom": 0, "magnetic_order": "none"}, "run_times": {"this_property": ["Our DFT code, r²SCAN single point with Bader charges (16 atoms, 500 k-points): 18 s on 4 vCPUs (AMD EPYC)."]}}